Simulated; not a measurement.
{"formula": "BaCr(PO4)2", "space_group": "P-3", "property": "dielectric response", "method": {"name": "r²SCAN+U (U = 1 eV on Cr) finite displacements for the vibrations and the Born charges, by forces and Berry phases, and HSE06 perturbation theory for the electronic permittivity, at 0 K, in its magnetic order", "program": "dft", "known_error": "In our tests of this method on magnetic insulators in which HSE06 gave a value, most of them with a U, the electronic permittivity was typically 5% from the measured one (12 crystals, whose mean errors reached 10%), and the static one typically 7% (15, many measured at room temperature, whose mean errors reached 21%)."}, "notes": ["Perturbation theory here doesn't take r²SCAN with spin, so the electronic permittivity is HSE06's, on the same structure.", "The indices and the reflectance, at normal incidence, hold well below the gap and above the vibrations, and the polarisability is by Clausius and Mossotti's relation. A single permittivity is a mean over directions, and the single index and the reflectance follow from the mean electronic permittivity. The principal indices are listed lowest first, and the birefringence is their spread.", "Tensors have x along a and y in the plane of a and b, and a Born tensor is that of the atom at its site's listed position, with a row for each direction of the field. An element's sites are numbered in the structure's order.", "The listed frequencies are harmonic, at Γ and transverse, with each degenerate set given once. Stability away from Γ wasn't calculated.", "The remaining notes are on the crystal's structure and ground state.", "r²SCAN+U can choose the wrong magnetic order, or give one to a crystal that really has none."], "caution": "Some of these results are doubtful; see the notes after them.", "values": {"static_permittivity": 12.6, "electronic_permittivity": 3.68, "ionic_permittivity": 8.89, "refractive_index": 1.92, "principal_refractive_indices": [1.86, 1.945, 1.945], "birefringence": 0.085, "reflectance_below_the_gap": 0.099, "electronic_polarisability_Å3_per_formula_unit": 17.3, "static_permittivity_tensor": [[11.9, 0, 0], [0, 11.9, 0], [0, 0, 13.8]], "electronic_permittivity_tensor": [[3.78, 0, 0], [0, 3.78, 0], [0, 0, 3.46]], "born_charges_e": [{"site": "Ba", "mean": 2.85, "tensor": [[2.52, 0.02, 0], [-0.02, 2.52, 0], [0, 0, 3.52]]}, {"site": "Cr", "mean": 5.31, "tensor": [[5.89, 0.74, 0], [-0.74, 5.89, 0], [0, 0, 4.16]]}, {"site": "P", "mean": 4.38, "tensor": [[4.88, -1.5, 0], [1.5, 4.88, 0], [0, 0, 3.39]]}, {"site": "O1", "mean": -2.03, "tensor": [[-1.77, 0.21, 0], [-0.21, -1.77, 0], [0, 0, -2.56]]}, {"site": "O2", "mean": -2.14, "tensor": [[-1.19, 0.21, -0.12], [-0.4, -3.68, 1.2], [0.01, 0.67, -1.56]]}], "infrared_active_frequencies_cm-1": [87, 95, 193, 297, 328, 425, 458, 519, 626, 945, 992, 1068], "permittivity_that_each_adds": [0.63, 2.91, 0.82, 0.06, 2.41, 0.52, 0.08, 0.21, 0.14, 0.92, 0.05, 0.15], "other_optical_frequencies_cm-1": [125, 222, 231, 356, 439, 538, 596, 887, 1004, 1138], "highest_polar_longitudinal_frequency_cm-1": 1152}, "structure": {"cell": {"a": 4.84, "c": 7.595}, "sites": [["Ba", "1a", 0, 0, 0], ["Cr", "1b", 0, 0, 0.5], ["P", "2d", "1/3", "2/3", 0.2868], ["O", "2d", "1/3", "2/3", 0.087], ["O", "6g", 0.0607, 0.3406, 0.3506]], "relaxed_in": "r²SCAN+U (U = 1 eV on Cr)", "starting_structure": "a calculated one from the Alexandria database"}, "ground_state": {"method": "r²SCAN+U", "program": "dft", "energy_above_hull_meV_per_atom": 16, "magnetic_order": "ferromagnetic", "kind_of_order_is_decided_in_this_method": false}, "notes_on_the_results": {"notes": ["Of the 8.89 that the ions add to the mean permittivity, 2.91 comes from the vibration at 95 cm⁻¹ (kinetic energy 62% Ba and 26% O), 2.41 from that at 328 cm⁻¹ (50% Cr and 48% O) and 0.92 from that at 945 cm⁻¹ (63% O and 36% P). The lowest vibration that adds 0.1 or more is at 87 cm⁻¹ (61% Ba, 20% O and 12% Cr), and adds 0.63. The polar vibrations' mean frequency, weighted by what each adds and taken over inverse squares, is 140 cm⁻¹.", "The lowest optical vibration's kinetic energy is 61% Ba, 20% O and 12% Cr, and the highest one's 58% O and 42% P.", "Where the gap without exact exchange is narrow or closed, as it is here, HSE06's electronic permittivity can be far off.", "The structure's symmetry forbids piezoelectricity.", "For comparison, the crystal was relaxed again and calculated wholly in PBEsol, with a U of 2.8 eV on Cr. Its volume there is 1.2% smaller. Its gap on the k-mesh is then 0.31 eV. That gives a mean electronic permittivity of 5.39 and a static one of 15.6, with the lowest vibration at 82 cm⁻¹. That relaxation, and any run in PBEsol with phonons or Berry phases, count in this record's times, but not in its values.", "The remaining notes are on the crystal's structure and ground state.", "Another structure of this formula, one from OQMD in space group C2/m, lies 9 meV per atom below the crystal.", "The magnetic order is undecided, since the lowest states are too close to rank with confidence.", "In our tests on oxides of tetravalent or pentavalent Cr, so narrow a gap in r²SCAN with a U was typically a quarter of HSE06's. So it may be several times too narrow, though the only one that we could set against measurement was too wide."]}, "run_times": {"this_property": ["r²SCAN+U finite-difference Γ-point phonons with their ground state (12 atoms, 288 k-points, spin-polarised): 7.2 min on 16 vCPUs (Intel Xeon).", "r²SCAN+U single point with Berry-phase polarisation, 13 runs (12 atoms, 320 k-points, spin-polarised): 28 to 57 s each on 16 vCPUs (Intel Xeon), summing to 10 min.", "HSE06 single point (12 atoms, 75 k-points, spin-polarised): 77 s on 16 vCPUs (Intel Xeon).", "HSE06 DFPT permittivity and Born charges with their ground state (12 atoms, 75 k-points, further k-points of its own for the field's response, spin-polarised): 3.3 min on 32 vCPUs (Intel Xeon).", "PBEsol+U single point, 11 runs (12 atoms, spin-polarised): from 6 s (36 k-points, light settings) to 30 s (75 k-points) on 4 vCPUs (Intel Xeon), summing to 2.8 min.", "PBEsol+U search for the lowest filling of the orbitals, 2 runs (12 atoms, 18 k-points, spin-polarised, light settings): 5 to 35 s each on 4 vCPUs (Intel Xeon).", "PBEsol+U relaxation (12 atoms, 150 k-points, spin-polarised, 7 steps): 12 s on 16 vCPUs (Intel Xeon).", "PBEsol+U single point with band energies, 2 runs (12 atoms, 288 k-points, spin-polarised): 17 s (bands at 61 k-points) and 23 s (bands at 171 k-points) on 16 vCPUs (Intel Xeon).", "PBEsol+U single point with band energies (12 atoms, 288 k-points, bands at 21 k-points, spin-polarised): 22 s on 4 vCPUs (Intel Xeon).", "PBEsol+U DFPT Γ-point phonons, permittivity and Born charges with their ground state (12 atoms, 288 k-points, further k-points of its own for the field's response, spin-polarised): 2.2 min on 16 vCPUs (Intel Xeon).", "Together these used 7.8 vCPU-hours."]}}